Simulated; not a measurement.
{"formula": "BaZn3(BO3)2F2", "space_group": "P-3", "property": "surface energy and band edges", "of": {"face": "(0 1 -1 2)", "termination": "ZnO2F, with O at 0.64 Å beneath it as cut"}, "method": {"name": "r²SCAN on a slab, with HSE06 for the band edges that are marked so", "program": "dft", "known_error": "In our tests on ten faces, ionisation energies were on average 0.4 eV off in HSE06 and 0.8 in r²SCAN, and up to 1.1 and 1.7 too low (MgO), and seven faces' affinities 0.3 and 0.4 eV off on average, and up to 0.9 and 1.2; the surface energy is untested."}, "notes": ["The band edges are the crystal's own, and leave out the face's states in the gap.", "The slab is bare and stoichiometric. A learned potential (PET-OMat) chose its cut and starting positions, from which r²SCAN relaxed it, with its middle held. A reconstruction may have been missed.", "The remaining notes are on the crystal's structure and ground state.", "The gap in r²SCAN is typically 20 to 30% too narrow, by our tests."], "structure": {"cell": {"a": 4.89, "c": 7.695}, "sites": [["Ba", "1a", 0, 0, 0], ["Zn", "1b", 0, 0, 0.5], ["Zn", "2d", "1/3", "2/3", 0.289], ["B", "2d", "1/3", "2/3", 0.6718], ["O", "6g", 0.0721, 0.3683, 0.67], ["F", "2d", "1/3", "2/3", 0.0318]], "relaxed_in": "r²SCAN", "starting_structure": "a calculated one from the Open Quantum Materials Database", "slab": {"atoms": 84, "thickness_A": 17.1, "surface_cell": {"a": 4.89, "b": 11.44, "gamma": 90.0}}}, "values": {"surface_energy_J_per_m2": 0.77, "ionisation_energy_eV": 7.01, "electron_affinity_eV": 2.66, "ionisation_energy_hse06_eV": 7.92, "electron_affinity_hse06_eV": 2.23, "gap_at_face_eV": 3.36, "filled_surface_states_above_valence_top_eV": 1.0, "tensile_surface_stress_averaged_over_directions_N_per_m": 0.2, "outer_atoms_move_out_from_slab_middle_A": {"Zn": -0.23, "F": -0.09, "O": {"least": -0.14, "greatest": 0.05}}}, "ground_state": {"method": "r²SCAN", "program": "dft", "energy_above_hull_meV_per_atom": 12, "magnetic_order": "none"}, "notes_on_the_results": {"notes": ["The cut breaks 7.1 Ba–O (3.03 Å), 7.1 Zn–O (1.93 to 2.11 Å) and 3.6 Ba–F (2.83 Å) bonds per nm², for the two new faces together."]}, "run_times": {"this_property": ["The learned potential PET-OMat, first guess at the structure, which DFT may not use (14 atoms): 9 s on 4 vCPUs (Intel Xeon).", "The learned potential PET-OMat, screening and relaxations of candidate slabs, 3 runs (at most 128 atoms): from 2.5 min (1 face) to 10 min (12 faces) on 16 vCPUs (AMD EPYC), summing to 16 min.", "r²SCAN single point, 16 runs: from 11 s (42 atoms, 6 k-points, cell with vacuum) to 1.9 min (140 atoms, 9 k-points, cell with vacuum) on 16 vCPUs, summing to 8.4 min.", "r²SCAN single point, 5 runs: from 11 s (14 atoms, 100 k-points) to 62 s (28 atoms, 25 k-points, cell with vacuum) on 4 vCPUs (Intel Xeon), summing to 2.6 min.", "r²SCAN relaxation in a fixed cell, 10 runs (cell with vacuum): from 13 s (42 atoms, 16 k-points, 3 steps) to 1.9 min (84 atoms, 8 k-points, 10 steps) on 16 vCPUs, summing to 9.6 min.", "r²SCAN single point with band energies, 5 runs (cell with vacuum): from 38 s (42 atoms, 25 k-points, bands at 14 k-points) to 3.5 min (140 atoms, 9 k-points, bands at 17 k-points) on 16 vCPUs (Intel Xeon), summing to 9.2 min.", "r²SCAN single point with band energies, 2 runs (14 atoms, bands at 1 k-point): 9 s (36 k-points) and 9 s (48 k-points) on 4 vCPUs (Intel Xeon).", "HSE06 single point with band energies (14 atoms, 36 k-points, bands at 1 k-point): 14 s on 16 vCPUs (Intel Xeon).", "HSE06 single point, 5 runs (cell with vacuum): from 43 s (28 atoms, 9 k-points) to 2.8 min (84 atoms, 4 k-points) on 16 vCPUs (Intel Xeon), summing to 9.4 min.", "Together these used 14 vCPU-hours.", "These runs were for 5 cuts of its faces together."]}}